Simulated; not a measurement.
{"formula": "Na2LiLaCl6", "space_group": "R3", "property": "effective masses", "method": {"name": "r²SCAN+rVV10 without spin–orbit coupling or phonons, as the bare bands' conductivity masses, averaged over each edge's carriers at 300 K", "program": "The DFT code and BoltzTraP2 26.3.1"}, "notes": ["A carrier's mass is the harmonic mean over directions.", "The distance to the next band is the least at one k-point, among the states within 0.1 eV of the edge.", "Values are capped at 50 mₑ. A heavier mass is only rough, and the interpolation's noise can make it far too light.", "Coordinates of k are in the reciprocal axes of the conventional cell.", "The remaining notes are on the crystal's structure and ground state.", "The gap of a halide in r²SCAN+rVV10 is typically 25 to 35% too narrow, by our tests."], "caution": "Some of these results are doubtful; see the notes after them.", "structure": {"cell": {"a": 6.888, "c": 18.47}, "sites": [["Na", "3a", 0, 0, 0], ["Na", "3a", 0, 0, 0.5012], ["Li", "3a", 0, 0, 0.2039], ["La", "3a", 0, 0, 0.7015], ["Cl", "9b", 0.0318, 0.3417, 0.27], ["Cl", "9b", 0.0407, 0.672, 0.7743]], "relaxed_in": "r²SCAN+rVV10", "starting_structure": "a calculated one from the Alexandria database"}, "values": {"electron_mass_mₑ": "over 50", "electron_masses_by_direction_mₑ": {"in the ab plane": "over 50", "along c": "over 50"}, "electron_density_of_states_mass_mₑ": 46, "effective_density_of_conduction_states_at_300_K_per_cm3": 7.9e+21, "conduction_bottom_at": "zone-boundary point k = (0.5, 0, 0.5)", "distance_to_the_next_conduction_band_eV": 0.04, "hole_mass_mₑ": 8.6, "hole_masses_by_direction_mₑ": {"in the ab plane": 11, "along c": 6.1}, "hole_density_of_states_mass_mₑ": 14, "effective_density_of_valence_states_at_300_K_per_cm3": 1.3e+21, "valence_top_at": "Γ", "distance_to_the_next_valence_band_eV": 0.0}, "ground_state": {"method": "r²SCAN+rVV10", "program": "dft", "energy_above_hull_meV_per_atom": 74, "magnetic_order": "none"}, "notes_on_the_results": {"notes": ["The conduction band comes within 0.02 eV of its bottom at Γ too.", "Electrons, whose edge lies at the zone-boundary point k = (0.5, 0, 0.5): 1000 mₑ in the ab plane and 1200 along c, with a harmonic mean of 1100. Their band comes within 0.02 eV of that edge at Γ, where the gap counts as direct. Their density-of-states mass, with all bands and valleys, is 46.4 mₑ. At the edge's own wavevector, the next band lies 0.07 eV higher. Among the states within 0.1 eV of the edge, that vertical distance falls to about 0.04 eV.", "HSE06 puts the conduction bottom at zone-boundary point k = (0, 0.5, 1), so the electrons' masses may differ from these."], "on_the_method": {"known_error": "We have no test on bands as narrow as its electrons' and holes', whose masses depend strongly on the functional, and whose real carriers often hop as small polarons."}}, "run_times": {"this_property": ["r²SCAN+rVV10 single point with band energies, 3 runs (10 atoms, 50 k-points): from 15 s (bands at 6 k-points) to 25 s (bands at 40 k-points) on 4 vCPUs (Intel Xeon), summing to 58 s.", "r²SCAN+rVV10 single point with band energies, 3 runs (10 atoms, 50 k-points): from 21 s (bands at 320 k-points) to 26 s (bands at 257 k-points) on 16 vCPUs (Intel Xeon), summing to 70 s.", "BoltzTraP2, band interpolation and Boltzmann transport (10 atoms, 15 bands, 278 irreducible k-points): 21 s on 4 vCPUs (AMD EPYC).", "Together these used 24 vCPU-minutes."]}}